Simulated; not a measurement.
{"formula": "Na2TlPuBr8", "space_group": "P2/m", "property": "relaxed structure and formation energy", "method": {"name": "r²SCAN+U (U = 1 eV on Pu)", "program": "dft", "known_error": "On 18 oxides and halides of Np and Pu in our tests, each left out of the fit of its elements' energies, it missed measured formation enthalpies by 0.04 eV per atom on average, but, partly against estimated enthalpies, it put some halides 0.05 to 0.27 too low."}, "notes": ["A learned potential took the relaxation's first steps, and DFT finished it. No distortion of lower symmetry was looked for, except any that an order of spins or orbitals brings, so the crystal may be unstable against one.", "The values with spin–orbit coupling rest on a further run, with no atom moved and the spins started along c. All the others leave it out.", "The hull is built from a list of measured and predicted phases of these elements, in the same method. Most of those were relaxed by a learned potential and then loosely by DFT, which in a few left the potential's cell as it was.", "The energies of the metals with a U, and of O₂, F₂ and Cl₂, each have a shift that is fitted to measured formation enthalpies.", "The density takes Pu's mass number as 244.", "A label such as Br1 counts that element's sites, in the structure's order.", "The formation energy is relative to bcc Na, hcp Tl, Pu's fitted energy and solid Br₂.", "Our list of phases has no other structure of this formula, so none was compared.", "The moments on plutonium are the spins alone, without the orbital moment, which opposes the spin and is usually as large or larger. The real moments on plutonium, and their order, may be quite different, or they may vanish. With five 5f electrons plutonium's real moment is about 1 μB at most, and with six it is zero, so a larger spin here doesn't mean a larger real moment.", "Plutonium has no stable isotope, so this crystal is radioactive.", "Its gap is called direct or indirect in the zone of the magnetic cell, which is twice as large as the crystal's primitive cell and folds its bands.", "Its two gaps alone don't show whether spin–orbit coupling has inverted the bands.", "The formation energy isn't corrected for spin–orbit coupling.", "In our tests on NpO₂ and PuO₂, the gap in r²SCAN+U was 0.9 to 1.4 eV too narrow (against the measured gaps in McCleskey et al., J. Appl. Phys. 113, 013515, 2013).", "With spin–orbit coupling a gap in r²SCAN+U is usually too narrow, unless the bands are inverted, so it needn't be nearer the real one than the gap without.", "r²SCAN+U can choose the wrong magnetic order, or give one to a crystal that really has none."], "caution": "Some of these results are doubtful; see the notes after them.", "structure": {"cell": {"a": 6.646, "b": 8.707, "c": 6.855, "beta": 93.52}, "sites": [["Na", "2i", 0, 0.25, 0], ["Tl", "1g", 0.5, 0, 0.5], ["Pu", "1h", 0.5, 0.5, 0.5], ["Br", "2m", 0.2571, 0, 0.1741], ["Br", "2n", 0.2403, 0.5, 0.159], ["Br", "4o", 0.2698, 0.2436, 0.6544]], "relaxed_in": "r²SCAN+U (U = 1 eV on Pu)", "before_relaxation": {"source": "a calculated one from the Alexandria database", "space_group": "P2/m", "cell": {"a": 6.683, "b": 9.352, "c": 6.905, "beta": 95.22}, "sites": [["Na", "2i", 0, 0.2562, 0], ["Tl", "1g", 0.5, 0, 0.5], ["Pu", "1h", 0.5, 0.5, 0.5], ["Br", "2m", 0.1892, 0, 0.1734], ["Br", "2n", 0.2415, 0.5, 0.1655], ["Br", "4o", 0.2801, 0.285, 0.6555]]}}, "values": {"formation_energy_eV_per_atom": -1.43, "energy_above_hull_meV_per_atom": 31, "band_gap_eV": 0.79, "gap_is_direct": true, "least_direct_gap_eV": 0.79, "density_g_per_cm3": 4.75, "volume_Å3_per_atom": 33.0, "magnetic_order": "antiferromagnetic", "kind_of_order_is_decided_in_this_method": false, "net_moment_μB_per_formula_unit": 0.0, "band_gap_with_spin_orbit_eV": 0.37, "dimensions_of_bonding": 3, "is_polar": false, "nearest_neighbours_Å": {"Tl–Br": 2.67, "Pu–Br": 2.82, "Na–Br": 2.88}, "neighbours": {"Na": "6 Br (2 at 2.88, 2 at 2.97 and 2 at 3.06 Å) [NaBr₆ octahedron, angles 82 to 96°]", "Tl": "6 Br (2 at 2.67 and 4 at 2.86 Å) [TlBr₆ octahedron, angles 84 to 96°]", "Pu": "6 Br (2 at 2.82 and 4 at 2.94 Å) [PuBr₆ octahedron, angles 81 to 99°]", "Br1": "1 Tl at 2.67 Å and 2 Na at 2.97 Å", "Br2": "1 Pu at 2.82 Å and 2 Na at 2.88 Å", "Br3": "1 Tl at 2.86 Å, 1 Pu at 2.94 Å and 1 Na at 3.06 Å"}, "lowest_mixture_of_other_formulas": [{"formula": "NaBr", "space_group": "Fm-3m", "share_of_atoms": 0.333, "formation_energy_eV_per_atom": -1.807, "structure_is_from": "the Materials Project"}, {"formula": "TlBr3", "space_group": "C2/m", "share_of_atoms": 0.333, "formation_energy_eV_per_atom": -0.594, "structure_is_by_analogy": true}, {"formula": "PuBr3", "space_group": "C2/m", "share_of_atoms": 0.333, "formation_energy_eV_per_atom": -1.983, "structure_is_from": "the Materials Project"}], "energy_above_that_mixture_meV_per_atom": 31}, "notes_on_the_results": {"notes": ["The lowest orders that were compared lie within 1 meV per magnetic atom of each other, so in this method the crystal would order only below about 10 K, if at all, unless other pairs of spins couple more strongly.", "The crystal's relaxation moved far from the starting structure.", "Through its 6 Br, Na shares edges with 2 Na, and corners with 4 Tl and 4 Pu. Through its 6 Br, Tl shares edges with 2 Pu, and corners with 8 Na. Through its 6 Br, Pu shares edges with 2 Tl, and corners with 8 Na.", "The magnetic order is undecided, since the lowest states are too close to rank with confidence.", "Occupations of the f shells' natural orbitals, out of 1 for each spin, with U = 1 eV on Pu: Pu, majority 1.00 × 2, 0.99 × 3, 0.09, 0.06 and minority 0.05, 0.04, 0.03, 0.01 × 3, 0.00. These 5f orbitals are found without spin–orbit coupling, which would mix them, so the real states are combinations of them.", "The electrons with a U may settle in several states, and this is the lowest that a search found in this cell."]}, "run_times": {"relaxation_and_ground_state": ["The learned potential PET-OMat, first guess at the structure, which DFT may not use (12 atoms): 17 s on 4 vCPUs (AMD EPYC).", "r²SCAN+U single point, 4 runs (spin-polarised): from 46 s (12 atoms, 24 k-points) to 95 s (24 atoms, 8 k-points, light settings) on 4 vCPUs (Intel Xeon), summing to 5.0 min.", "r²SCAN+U single point, 23 runs (spin-polarised): from 24 s (12 atoms, 72 k-points, light settings) to 3.1 min (12 atoms, 108 k-points) on 16 vCPUs (Intel Xeon), summing to 30 min.", "r²SCAN+U search for the lowest filling of the orbitals, 2 runs (spin-polarised, light settings): 64 s (12 atoms, 8 k-points) and 3.2 min (24 atoms, 5 k-points) on 4 vCPUs (Intel Xeon).", "r²SCAN+U relaxation, 2 runs (12 atoms, spin-polarised): 77 s (60 k-points, 2 steps) and 11 min (96 k-points, 15 steps) on 16 vCPUs (Intel Xeon).", "r²SCAN+U single point with band energies, 3 runs (24 atoms, spin-polarised): from 55 s (54 k-points, bands at 5 k-points) to 1.8 min (54 k-points, bands at 64 k-points) on 16 vCPUs (Intel Xeon), summing to 4.2 min.", "r²SCAN+U+SOC single point with band energies (24 atoms, 16 k-points, bands at 9 k-points): 13 min on 16 vCPUs (Intel Xeon).", "r²SCAN+U+SOC single point with band energies (24 atoms, 16 k-points, with a search for the band edges over many further k-points): 26 min on 32 vCPUs (Intel Xeon).", "Together these used 30 vCPU-hours."]}}